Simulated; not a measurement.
{"material": "amorphous SiO₂/largely crystalline HfO₂ with an oxide layer of 75% Mg and 25% Y", "family": "dipole layers between amorphous silica and largely crystalline hafnia", "design": {"dopant": "Mg", "codopant": "Y", "share": 25}, "added_cations_1e14_per_cm2": {"Mg": 5.44, "Y": 1.81}, "method": "Learned potentials made this structure. NEP89 quenched the two films, and PET-MAD relaxed them, and then, with every mass set to 25 u, melted the middle of the stack at 5000 K, held it at 3200 K for 4.5 ps, cooled it to 1400 K in 9 ps and then to 100 K, and relaxed it. r²SCAN at 500 eV (PAW, Γ point, dipole correction) then relaxed it for up to 12 steps, towards 0.12 eV/Å. Atoms tagged 0 stayed where the potentials put them, and those tagged 2 moved as one body. The undoped stacks' and crystalline oxides' values were calculated beforehand in the DFT code, with the same PAW files. A threshold shift is the vacuum step of a blank, which is the same stack with a layer of HfO₂, less this stack's.", "check_against_measurements": "This method missed its check: for six elements, differences between mean shifts were 0.32 V off, where 0.25 was allowed and predicting no change gives 0.44. That supports a large change's direction, and not its size. The other quantities are unchecked. Measured with Y alone, in other stacks: −0.14 V for 0.1 nm of its oxide, and −0.22 V for 0.7 nm (Zheng et al., IEEE Transactions on Electron Devices, 2022).", "limits": "There is no silicon channel, gate metal or fixed charge, and the layer was put at the interface by hand. The potentials have no explicit long-range electrostatics. PET-MAD's energies favour large dipoles more than r²SCAN's do, so it probably exaggerates differences between layers. The slab's free faces can set its gap. The melt's height is fixed by an assumed volume for each oxide, which the added thickness mostly repeats.", "note": "This is one small glass. Its step scatters from glass to glass by 0.6 to 1.2 V, depending on the layer, so only the mean of many is a prediction. A state's shares are as the DFT code divides it among the atoms, and another division would give other shares.", "zero_of_the_shifts": "The blank only adds HfO₂ to HfO₂, which should shift nothing, yet its vacuum step lies 0.26 ± 0.05 V from that of the stack with no layer, for an unknown cause. So the zero of these shifts is unsure by about that much, and those from the blank were mostly more negative than the measured ones.", "threshold_shift_of_all_cells_V": {"mean": -0.3, "standard_error": 0.068, "cells": 128, "mean_from_the_stack_with_no_layer": -0.035}, "r2SCAN": {"vacuum_step_hafnia_less_silica_eV": -1.272, "slab_gap_eV": 4.433, "highest_filled_state_shares": {"Si": 0.01, "O": 0.94, "Hf": 0.03, "Mg": 0.02, "Y": 0.0}, "lowest_empty_state_shares": {"Si": 0.0, "O": 0.4, "Hf": 0.6, "Mg": 0.0, "Y": 0.0}, "threshold_shift_V": -0.81, "largest_force_left_eV_per_angstrom": 0.149, "dopants": {"Mg": {"effective_coordination_number": 3.97, "oxygen_bond_angstrom": 1.984, "share_of_its_oxygens_on_Si": 0.48, "share_of_its_oxygens_on_Hf": 0.62}, "Y": {"effective_coordination_number": 4.6, "oxygen_bond_angstrom": 2.216, "share_of_its_oxygens_on_Si": 0.56, "share_of_its_oxygens_on_Hf": 0.56}}, "Si_O_Si_bridges": 42, "oxygens_on_one_Si": 12, "O_O_bonds": 0}, "structure_from_the_learned_potentials": {"cell_angstrom": [10.5, 10.5, 28.0], "elements": "Si Si Si O O Si O Si O O O O O Si O Si O Si O O O Si O O Si O O O O O Si Si Si O Si Si O Si O O O O Si O Si O O O O O Si Si O O O Si Si O O O Si O O Si O O O O O O O O Hf O O O Hf O O O O O O O O O O O Hf Hf O O O O Hf O Hf Hf Hf Hf Hf O O O O Hf O Hf O Hf Hf O O O O Hf O O Hf O Hf Hf Hf O O Hf Hf O Hf Hf O O O O Hf O O O O O O O O O Mg O Y Mg O O Y O Mg O O O O O Mg Mg Mg", "tags": "10000010011110101010001000001111110011000001101000111111111011110110100012221221221222211111122111212121121212221121112221122111221221211122122111111111111111111", "positions_angstrom": [[3.433, 4.778, 11.024], [4.351, 6.326, 8.712], [2.448, 8.462, 7.863], [2.838, 4.144, 6.023], [7.627, 9.33, 5.165], [5.653, 1.527, 7.612], [4.47, 9.216, 10.55], [7.677, 0.293, 5.859], [6.146, 0.677, 6.293], [2.38, 7.644, 13.155], [7.779, 7.953, 11.806], [3.868, 6.155, 10.239], [3.362, 6.166, 15.038], [7.079, 5.138, 5.965], [2.397, 9.304, 17.03], [1.261, 4.443, 6.273], [2.125, 4.164, 10.301], [0.442, 7.311, 6.214], [5.159, 0.767, 8.942], [1.574, 8.473, 6.479], [0.241, 3.421, 5.471], [9.214, 2.897, 5.788], [6.043, 6.219, 12.096], [8.537, 1.519, 5.129], [8.112, 7.9, 5.795], [5.745, 7.101, 8.553], [7.882, 7.853, 7.416], [10.353, 6.924, 7.664], [10.101, 3.582, 10.1], [0.735, 1.67, 11.44], [0.118, 7.452, 9.191], [9.205, 8.697, 11.471], [7.567, 6.281, 11.516], [8.602, 5.396, 12.256], [7.291, 6.694, 8.405], [4.309, 4.074, 6.701], [3.069, 0.923, 10.422], [7.953, 0.831, 12.651], [3.362, 9.729, 8.211], [4.557, 2.524, 7.014], [8.149, 4.062, 5.404], [8.451, 0.153, 7.277], [8.473, 1.536, 8.146], [9.499, 8.417, 9.887], [3.986, 10.348, 9.57], [7.405, 5.312, 7.557], [1.44, 8.377, 9.134], [3.285, 7.091, 7.777], [7.002, 2.208, 8.215], [9.685, 7.836, 5.361], [2.128, 0.91, 11.746], [1.152, 8.701, 13.066], [7.787, 6.287, 9.881], [3.223, 5.294, 12.58], [8.657, 2.158, 11.943], [9.808, 2.144, 10.782], [3.43, 1.926, 14.535], [9.185, 1.231, 9.573], [3.527, 3.511, 14.775], [4.376, 4.826, 8.136], [2.369, 6.115, 13.755], [4.588, 3.703, 11.248], [0.377, 6.058, 9.961], [0.758, 4.546, 9.51], [0.984, 4.418, 7.892], [3.133, 1.579, 12.932], [1.808, 9.917, 12.194], [9.368, 2.627, 7.386], [7.658, 2.42, 16.923], [7.318, 6.586, 5.231], [1.026, 5.926, 5.635], [5.529, 4.662, 5.776], [1.28, 9.815, 18.751], [3.819, 6.432, 21.049], [6.307, 1.185, 22.808], [3.82, 9.931, 21.05], [6.536, 3.005, 18.65], [6.349, 6.432, 20.851], [1.102, 6.428, 20.872], [7.625, 8.053, 18.655], [6.306, 4.683, 22.805], [3.507, 1.178, 22.869], [2.829, 3.338, 17.55], [8.746, 8.18, 22.871], [1.061, 4.678, 22.828], [6.306, 8.188, 22.801], [9.076, 2.925, 21.056], [5.277, 3.114, 16.992], [6.472, 9.943, 18.724], [3.741, 7.999, 17.713], [5.15, 8.202, 19.219], [10.302, 2.807, 17.297], [0.945, 5.51, 14.025], [6.348, 9.939, 20.847], [2.358, 6.429, 22.452], [5.055, 9.922, 17.224], [1.047, 6.515, 18.718], [3.948, 4.786, 16.382], [10.194, 1.176, 21.351], [9.076, 1.178, 17.679], [7.599, 9.93, 22.436], [0.35, 4.659, 19.184], [1.103, 9.93, 20.87], [7.694, 1.201, 19.138], [5.275, 4.668, 19.242], [2.358, 2.927, 22.451], [5.554, 8.469, 14.294], [10.191, 4.676, 21.354], [7.839, 7.743, 15.798], [7.599, 6.429, 22.438], [2.358, 9.929, 22.452], [9.076, 9.928, 21.055], [10.379, 8.244, 19.167], [7.694, 4.782, 18.306], [6.351, 2.928, 20.849], [1.228, 2.824, 18.683], [4.814, 1.234, 15.156], [5.153, 1.298, 19.032], [7.599, 2.926, 22.437], [3.506, 8.179, 22.868], [4.938, 4.681, 21.332], [6.455, 6.306, 18.756], [9.03, 8.242, 17.21], [1.103, 2.923, 20.869], [3.822, 2.93, 21.052], [6.918, 3.283, 15.132], [3.946, 1.459, 17.289], [2.427, 8.145, 19.223], [4.936, 8.183, 21.33], [4.939, 1.181, 21.331], [2.422, 1.036, 18.579], [1.062, 8.18, 22.829], [8.745, 4.676, 22.869], [5.254, 6.576, 17.111], [10.192, 8.179, 21.354], [10.105, 6.487, 17.261], [10.468, 1.117, 19.247], [10.343, 10.032, 17.159], [1.063, 1.181, 22.828], [8.749, 1.176, 22.87], [2.399, 1.28, 15.616], [9.076, 6.428, 21.059], [3.505, 4.68, 22.866], [6.216, 3.017, 13.325], [5.156, 4.665, 13.106], [5.765, 4.969, 15.097], [5.542, 8.457, 12.169], [1.282, 10.221, 15.754], [0.56, 9.198, 14.433], [2.717, 6.158, 17.622], [6.422, 10.116, 15.29], [10.45, 8.002, 12.211], [9.637, 5.151, 13.777], [6.439, 0.371, 12.176], [8.576, 4.341, 15.189], [7.903, 0.979, 14.277], [8.988, 10.177, 12.05], [7.78, 10.113, 17.117], [9.294, 4.581, 17.055], [5.311, 2.03, 11.902], [6.18, 6.875, 15.287]]}, "structure_after_r2SCAN": {"cell_angstrom": [10.5, 10.5, 28.0], "elements": "Si Si Si O O Si O Si O O O O O Si O Si O Si O O O Si O O Si O O O O O Si Si Si O Si Si O Si O O O O Si O Si O O O O O Si Si O O O Si Si O O O Si O O Si O O O O O O O O Hf O O O Hf O O O O O O O O O O O Hf Hf O O O O Hf O Hf Hf Hf Hf Hf O O O O Hf O Hf O Hf Hf O O O O Hf O O Hf O Hf Hf Hf O O Hf Hf O Hf Hf O O O O Hf O O O O O O O O O Mg O Y Mg O O Y O Mg O O O O O Mg Mg Mg", "tags": "10000010011110101010001000001111110011000001101000111111111011110110100012221221221222211111122111212121121212221121112221122111221221211122122111111111111111111", "positions_angstrom": [[3.527, 4.735, 10.958], [4.351, 6.326, 8.712], [2.448, 8.462, 7.863], [2.838, 4.144, 6.023], [7.627, 9.33, 5.165], [5.653, 1.527, 7.612], [4.577, 9.178, 10.493], [7.677, 0.293, 5.859], [6.146, 0.677, 6.293], [2.49, 7.637, 13.09], [7.863, 7.935, 11.819], [3.906, 6.166, 10.242], [3.675, 6.151, 14.869], [7.079, 5.138, 5.965], [2.928, 9.407, 16.723], [1.261, 4.443, 6.273], [2.201, 4.146, 10.251], [0.442, 7.311, 6.214], [5.096, 0.837, 8.975], [1.574, 8.473, 6.479], [0.241, 3.421, 5.471], [9.214, 2.897, 5.788], [6.168, 6.158, 12.071], [8.537, 1.519, 5.129], [8.112, 7.9, 5.795], [5.745, 7.101, 8.553], [7.882, 7.853, 7.416], [10.353, 6.924, 7.664], [10.191, 3.559, 10.079], [0.769, 1.625, 11.478], [0.144, 7.436, 9.189], [9.262, 8.713, 11.475], [7.677, 6.266, 11.483], [8.782, 5.409, 12.145], [7.291, 6.694, 8.405], [4.309, 4.074, 6.701], [2.91, 0.65, 10.458], [8.032, 0.892, 12.565], [3.362, 9.729, 8.211], [4.557, 2.524, 7.014], [8.149, 4.062, 5.404], [8.451, 0.153, 7.277], [8.473, 1.536, 8.146], [9.545, 8.414, 9.901], [3.989, 10.305, 9.57], [7.405, 5.312, 7.557], [1.459, 8.369, 9.142], [3.285, 7.091, 7.777], [7.002, 2.208, 8.215], [9.685, 7.836, 5.361], [2.144, 0.86, 11.862], [1.174, 8.576, 13.222], [7.841, 6.311, 9.853], [3.33, 5.243, 12.5], [8.708, 2.192, 11.833], [9.892, 2.122, 10.729], [3.664, 1.953, 14.395], [9.249, 1.206, 9.536], [3.911, 3.53, 14.568], [4.376, 4.826, 8.136], [2.577, 6.092, 13.694], [4.691, 3.668, 11.124], [0.432, 6.052, 9.964], [0.823, 4.545, 9.5], [0.984, 4.418, 7.892], [3.327, 1.609, 12.788], [1.746, 10.071, 12.773], [9.368, 2.627, 7.386], [8.11, 2.464, 16.697], [7.318, 6.586, 5.231], [1.026, 5.926, 5.635], [5.529, 4.662, 5.776], [1.745, 9.87, 18.457], [4.325, 6.472, 20.748], [6.812, 1.226, 22.507], [4.325, 9.972, 20.75], [7.0, 3.03, 18.376], [6.854, 6.472, 20.55], [1.607, 6.468, 20.571], [8.143, 8.05, 18.148], [6.811, 4.724, 22.505], [4.013, 1.218, 22.568], [3.316, 3.355, 17.334], [9.252, 8.22, 22.571], [1.567, 4.719, 22.528], [6.812, 8.229, 22.5], [9.581, 2.965, 20.756], [5.736, 3.08, 16.697], [7.051, 9.903, 18.425], [4.225, 8.047, 17.444], [5.673, 8.214, 18.934], [10.754, 2.863, 17.019], [1.153, 5.514, 14.015], [6.854, 9.979, 20.546], [2.864, 6.469, 22.151], [5.563, 9.931, 17.011], [1.476, 6.573, 18.418], [4.391, 4.807, 16.225], [10.699, 1.217, 21.051], [9.542, 1.223, 17.397], [8.105, 9.97, 22.135], [0.811, 4.712, 18.89], [1.608, 9.97, 20.57], [8.185, 1.183, 18.869], [5.744, 4.7, 18.923], [2.863, 2.968, 22.15], [5.689, 8.424, 14.197], [10.696, 4.717, 21.053], [8.216, 7.907, 15.289], [8.105, 6.47, 22.138], [2.864, 9.969, 22.151], [9.581, 9.968, 20.754], [10.871, 8.297, 18.867], [8.172, 4.813, 18.045], [6.856, 2.968, 20.548], [1.677, 2.866, 18.398], [4.994, 1.139, 14.98], [5.632, 1.344, 18.76], [8.104, 2.966, 22.137], [4.012, 8.219, 22.567], [5.443, 4.722, 21.032], [6.967, 6.359, 18.462], [9.581, 8.317, 16.582], [1.609, 2.964, 20.569], [4.327, 2.971, 20.752], [7.258, 3.241, 14.934], [4.394, 1.431, 17.096], [2.914, 8.213, 18.922], [5.442, 8.223, 21.029], [5.444, 1.222, 21.031], [2.89, 1.082, 18.383], [1.568, 8.221, 22.528], [9.251, 4.716, 22.569], [5.722, 6.61, 16.844], [10.697, 8.22, 21.053], [10.534, 6.538, 16.928], [10.94, 1.17, 18.96], [10.836, 10.128, 16.89], [1.568, 1.221, 22.528], [9.254, 1.216, 22.57], [2.56, 1.385, 15.413], [9.582, 6.469, 20.759], [4.011, 4.721, 22.566], [6.403, 2.966, 13.165], [5.265, 4.571, 13.074], [6.114, 4.963, 14.908], [5.592, 8.353, 12.11], [1.696, 10.181, 15.437], [0.616, 8.734, 14.716], [3.186, 6.195, 17.41], [6.73, 10.051, 15.069], [10.525, 8.047, 12.226], [9.888, 5.155, 13.598], [6.541, 0.341, 12.156], [8.874, 4.357, 14.985], [8.09, 1.108, 14.178], [9.073, 10.197, 12.045], [8.276, 10.163, 16.762], [9.736, 4.607, 16.774], [5.426, 2.007, 11.792], [6.591, 6.854, 15.004]]}, "run_times": ["melt and quench of 2 cells with the learned potential PET-MAD, 64 runs (161 atoms): 2,203 to 5,291 s each on 4 vCPUs (AMD EPYC, Intel Xeon).", "r²SCAN relaxation, 128 runs (161 atoms): 107 to 1,640 s each on 16 vCPUs (AMD EPYC, Intel Xeon).", "HSE06 single point, 4 runs (161 atoms): 355 to 599 s each on 16 vCPUs (AMD EPYC)."]}